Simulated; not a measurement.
{"material": "amorphous Mg₀.₆Nb₀.₄O₁.₆ on GaN", "family": "amorphous insulators on GaN and silicon carbide", "design": {"channel": "GaN", "host": "Mg", "guest": "Nb", "share": 0.4, "nitrogen": 0}, "what": "one periodic stack of amorphous Mg₀.₆Nb₀.₄O₁.₆ and GaN(0001), with two interfaces", "formula": "Ga120Mg27Nb18H18N120O81", "method": "Quenched from the melt with the learned potential PET-MAD, and partly relaxed in r²SCAN with the channel's inner planes held. The barriers use this stack's line-up, HSE06 edges for the channel, and dielectric-dependent PBE0 edges for the vibrating glass. The channel is two mirrored halves, whose backs are capped with hydrogen and face each other across a gap.", "check_against_measurements": {"summary": "Barriers for holes were compared with 18 photoemission values from three groups, mostly of simple oxides on GaN. A change of insulator within one group's values was 0.63 eV off, against 1.03 eV for predicting no change, but among the metal oxides alone it was hardly better than predicting no change. Barriers for electrons failed the same check (1.6 eV off, no better than no change), and oxynitrides, the interface's own dipole and the other properties are unchecked.", "properties": {"barrier for holes": {"bar": "missed, with an error in a change of 0.63 eV, where 0.5 was allowed and predicting no change gives 1.03", "least_change_taken_as_resolved": "0.65 eV"}}, "failed": {"barrier for electrons": "an error in a change of 1.63 eV, against a bar of 0.50 and 1.60 for predicting no change"}}, "known_limit": "Against 12 measured cases on GaN and SiC, ten of this method's conduction edges were within about 0.8 eV, as often high as low. MgO's was about 3 eV too low, and that of an oxide of Al and Ti 1.5 eV too high. So a change in the barrier for electrons between insulators was no better than predicting none.", "caveats": ["By our own rule, a cell is partly crystallised if its cations' strongest Bragg peak is over half a perfect crystal's. Glassy ones have 0.15 to 0.4 of it, and some lie between.", "The hybrid's gaps of these glasses can miss those of real films by about 2 eV either way. Silica's is 9.9 eV against a measured 8.9 (Afanas'ev and Stesmans, 2000), and MgO's barriers on GaN are 2.3 eV for holes and 0.1 for electrons, against a measured 1.2 and 2.8 (Supardan and colleagues, 2019)."], "why_null": "On GaN, this method put the conduction edge about 3 eV too low for MgO, and 1.5 eV too high for an oxide of Al and Ti, so it gives no barrier for electrons for insulators like those.", "against_photoemission": "This very pair wasn't compared. In the check's MgO on GaN, the insulator's conduction edge over the channel's valence edge is 2.91 eV below one group's measured value, and the barrier for holes is 1.12 eV above one group's measured value. This design may miss by another amount.", "quench_ps": 13.8, "partly_crystallised": false, "strongest_bragg_peak_of_the_cations": 0.46, "barriers_ev": {"electrons": null, "holes": 1.01}, "r2scan_gap_at_one_k_point_ev": 1.869, "largest_force_left_ev_angstrom": 0.109, "structure_from_learned_potential": {"lattice_angstrom": [[9.567, 5.524, 0.0], [-9.567, 5.524, 0.0], [0.0, 0.0, 46.264]], "sites_fractional": [["Ga", 0.0, 0.5021, 0.6054], ["Ga", 0.166, 0.8361, 0.6077], ["Ga", 0.9975, 0.9979, 0.6073], ["Ga", 0.1651, 0.3339, 0.6066], ["Ga", 0.3309, 0.6661, 0.6063], ["Ga", 0.3324, 0.1682, 0.6057], ["Ga", 0.4968, 0.4988, 0.6063], ["Ga", 0.6628, 0.8315, 0.6063], ["Ga", 0.5004, 0.0027, 0.6059], ["Ga", 0.667, 0.3354, 0.606], ["Ga", 0.8319, 0.6696, 0.6056], ["Ga", 0.8317, 0.166, 0.6076], ["N", 0.166, 0.669, 0.5927], ["N", 0.3331, 0.0024, 0.5922], ["N", 0.1632, 0.1659, 0.5932], ["N", 0.3309, 0.4996, 0.5925], ["N", 0.4974, 0.833, 0.5926], ["N", 0.4994, 0.3343, 0.5922], ["N", 0.662, 0.6655, 0.592], ["N", 0.8315, 0.9991, 0.5932], ["N", 0.6683, 0.169, 0.5923], ["N", 0.8339, 0.503, 0.5925], ["N", 0.9999, 0.8347, 0.5925], ["N", 0.9983, 0.3328, 0.5927], ["Ga", 0.1668, 0.6675, 0.5505], ["Ga", 0.3333, 0.0002, 0.5504], ["Ga", 0.166, 0.1664, 0.5506], ["Ga", 0.3332, 0.5001, 0.5504], ["Ga", 0.4998, 0.8333, 0.5504], ["Ga", 0.5001, 0.3336, 0.5502], ["Ga", 0.6659, 0.6665, 0.5502], ["Ga", 0.8332, 1.0, 0.5508], ["Ga", 0.6672, 0.1669, 0.5504], ["Ga", 0.8335, 0.5004, 0.5503], ["Ga", 0.0006, 0.8339, 0.5505], ["Ga", 0.9997, 0.3327, 0.5506], ["N", 0.0, 0.5, 0.5365], ["N", 0.1667, 0.8333, 0.5365], ["N", 0.0, 0.0, 0.5365], ["N", 0.1667, 0.3333, 0.5365], ["N", 0.3333, 0.6667, 0.5365], ["N", 0.3333, 0.1667, 0.5365], ["N", 0.5, 0.5, 0.5365], ["N", 0.6667, 0.8333, 0.5365], ["N", 0.5, 0.0, 0.5365], ["N", 0.6667, 0.3333, 0.5365], ["N", 0.8333, 0.6667, 0.5365], ["N", 0.8333, 0.1667, 0.5365], ["Ga", 0.0, 0.5, 0.4942], ["Ga", 0.1667, 0.8333, 0.4942], ["Ga", 0.0, 0.0, 0.4942], ["Ga", 0.1667, 0.3333, 0.4942], ["Ga", 0.3333, 0.6667, 0.4942], ["Ga", 0.3333, 0.1667, 0.4942], ["Ga", 0.5, 0.5, 0.4942], ["Ga", 0.6667, 0.8333, 0.4942], ["Ga", 0.5, 0.0, 0.4942], ["Ga", 0.6667, 0.3333, 0.4942], ["Ga", 0.8333, 0.6667, 0.4942], ["Ga", 0.8333, 0.1667, 0.4942], ["N", 0.1667, 0.6667, 0.4804], ["N", 0.3333, 1.0, 0.4804], ["N", 0.1667, 0.1667, 0.4804], ["N", 0.3333, 0.5, 0.4804], ["N", 0.5, 0.8333, 0.4804], ["N", 0.5, 0.3333, 0.4804], ["N", 0.6667, 0.6667, 0.4804], ["N", 0.8333, 1.0, 0.4804], ["N", 0.6667, 0.1667, 0.4804], ["N", 0.8333, 0.5, 0.4804], ["N", 0.0, 0.8333, 0.4804], ["N", 1.0, 0.3333, 0.4804], ["Ga", 0.1667, 0.6667, 0.4381], ["Ga", 0.3333, 1.0, 0.4381], ["Ga", 0.1667, 0.1667, 0.4381], ["Ga", 0.3333, 0.5, 0.4381], ["Ga", 0.5, 0.8333, 0.4381], ["Ga", 0.5, 0.3333, 0.4381], ["Ga", 0.6667, 0.6667, 0.4381], ["Ga", 0.8333, 1.0, 0.4381], ["Ga", 0.6667, 0.1667, 0.4381], ["Ga", 0.8333, 0.5, 0.4381], ["Ga", 0.0, 0.8333, 0.4381], ["Ga", 1.0, 0.3333, 0.4381], ["N", 0.0, 0.5, 0.4242], ["N", 0.1667, 0.8333, 0.4242], ["N", 0.0, 0.0, 0.4242], ["N", 0.1667, 0.3333, 0.4242], ["N", 0.3333, 0.6667, 0.4242], ["N", 0.3333, 0.1667, 0.4242], ["N", 0.5, 0.5, 0.4242], ["N", 0.6667, 0.8333, 0.4242], ["N", 0.5, 0.0, 0.4242], ["N", 0.6667, 0.3333, 0.4242], ["N", 0.8333, 0.6667, 0.4242], ["N", 0.8333, 0.1667, 0.4242], ["Ga", 0.0, 0.5, 0.3819], ["Ga", 0.1667, 0.8333, 0.3819], ["Ga", 0.0, 0.0, 0.3819], ["Ga", 0.1667, 0.3333, 0.3819], ["Ga", 0.3333, 0.6667, 0.3819], ["Ga", 0.3333, 0.1667, 0.3819], ["Ga", 0.5, 0.5, 0.3819], ["Ga", 0.6667, 0.8333, 0.3819], ["Ga", 0.5, 0.0, 0.3819], ["Ga", 0.6667, 0.3333, 0.3819], ["Ga", 0.8333, 0.6667, 0.3819], ["Ga", 0.8333, 0.1667, 0.3819], ["N", 0.1667, 0.6667, 0.3681], ["N", 0.3333, 1.0, 0.3681], ["N", 0.1667, 0.1667, 0.3681], ["N", 0.3333, 0.5, 0.3681], ["N", 0.5, 0.8333, 0.3681], ["N", 0.5, 0.3333, 0.3681], ["N", 0.6667, 0.6667, 0.3681], ["N", 0.8333, 1.0, 0.3681], ["N", 0.6667, 0.1667, 0.3681], ["N", 0.8333, 0.5, 0.3681], ["N", 0.0, 0.8333, 0.3681], ["N", 1.0, 0.3333, 0.3681], ["H", 0.3333, 1.0, 0.346], ["H", 0.1667, 0.1667, 0.346], ["H", 0.3333, 0.5, 0.346], ["H", 0.5, 0.8333, 0.346], ["H", 0.6667, 0.6667, 0.346], ["H", 0.6667, 0.1667, 0.346], ["H", 0.8333, 0.5, 0.346], ["H", 0.0, 0.8333, 0.346], ["H", 1.0, 0.3333, 0.346], ["Ga", 0.0034, 0.4969, 0.998], ["Ga", 0.1686, 0.8299, 0.0013], ["Ga", 0.0007, 0.9975, 0.0004], ["Ga", 0.1689, 0.3311, 0.0002], ["Ga", 0.334, 0.662, 0.9997], ["Ga", 0.3363, 0.1639, 0.0002], ["Ga", 0.5033, 0.4993, 0.0012], ["Ga", 0.6686, 0.8314, 0.9998], ["Ga", 0.5029, 0.998, 0.0006], ["Ga", 0.6687, 0.3295, 0.0005], ["Ga", 0.8345, 0.6648, 0.0018], ["Ga", 0.8348, 0.1629, 0.0004], ["N", 0.1682, 0.6631, 0.0139], ["N", 0.3359, 0.9978, 0.0143], ["N", 0.1685, 0.1636, 0.0136], ["N", 0.3352, 0.4968, 0.0141], ["N", 0.5011, 0.83, 0.0135], ["N", 0.5026, 0.3318, 0.0137], ["N", 0.6676, 0.6661, 0.0147], ["N", 0.8341, 0.997, 0.014], ["N", 0.6694, 0.1641, 0.0143], ["N", 0.8358, 0.4972, 0.0131], ["N", 0.0021, 0.8321, 0.0138], ["N", 0.0009, 0.3292, 0.0135], ["Ga", 0.1668, 0.6657, 0.056], ["Ga", 0.3339, 0.9999, 0.0563], ["Ga", 0.1671, 0.1666, 0.056], ["Ga", 0.3335, 0.4998, 0.0562], ["Ga", 0.5, 0.8327, 0.0559], ["Ga", 0.5004, 0.3332, 0.0562], ["Ga", 0.6665, 0.667, 0.0565], ["Ga", 0.8333, 0.9996, 0.0562], ["Ga", 0.6671, 0.1661, 0.0563], ["Ga", 0.8342, 0.4993, 0.0558], ["Ga", 0.0005, 0.8336, 0.0563], ["Ga", 0.0001, 0.333, 0.0558], ["N", 0.0, 0.5, 0.07], ["N", 0.1667, 0.8333, 0.07], ["N", 0.0, 0.0, 0.07], ["N", 0.1667, 0.3333, 0.07], ["N", 0.3333, 0.6667, 0.07], ["N", 0.3333, 0.1667, 0.07], ["N", 0.5, 0.5, 0.07], ["N", 0.6667, 0.8333, 0.07], ["N", 0.5, 0.0, 0.07], ["N", 0.6667, 0.3333, 0.07], ["N", 0.8333, 0.6667, 0.07], ["N", 0.8333, 0.1667, 0.07], ["Ga", 0.0, 0.5, 0.1123], ["Ga", 0.1667, 0.8333, 0.1123], ["Ga", 0.0, 0.0, 0.1123], ["Ga", 0.1667, 0.3333, 0.1123], ["Ga", 0.3333, 0.6667, 0.1123], ["Ga", 0.3333, 0.1667, 0.1123], ["Ga", 0.5, 0.5, 0.1123], ["Ga", 0.6667, 0.8333, 0.1123], ["Ga", 0.5, 0.0, 0.1123], ["Ga", 0.6667, 0.3333, 0.1123], ["Ga", 0.8333, 0.6667, 0.1123], ["Ga", 0.8333, 0.1667, 0.1123], ["N", 0.1667, 0.6667, 0.1261], ["N", 0.3333, 1.0, 0.1261], ["N", 0.1667, 0.1667, 0.1261], ["N", 0.3333, 0.5, 0.1261], ["N", 0.5, 0.8333, 0.1261], ["N", 0.5, 0.3333, 0.1261], ["N", 0.6667, 0.6667, 0.1261], ["N", 0.8333, 1.0, 0.1261], ["N", 0.6667, 0.1667, 0.1261], ["N", 0.8333, 0.5, 0.1261], ["N", 0.0, 0.8333, 0.1261], ["N", 1.0, 0.3333, 0.1261], ["Ga", 0.1667, 0.6667, 0.1684], ["Ga", 0.3333, 1.0, 0.1684], ["Ga", 0.1667, 0.1667, 0.1684], ["Ga", 0.3333, 0.5, 0.1684], ["Ga", 0.5, 0.8333, 0.1684], ["Ga", 0.5, 0.3333, 0.1684], ["Ga", 0.6667, 0.6667, 0.1684], ["Ga", 0.8333, 1.0, 0.1684], ["Ga", 0.6667, 0.1667, 0.1684], ["Ga", 0.8333, 0.5, 0.1684], ["Ga", 0.0, 0.8333, 0.1684], ["Ga", 1.0, 0.3333, 0.1684], ["N", 0.0, 0.5, 0.1822], ["N", 0.1667, 0.8333, 0.1822], ["N", 0.0, 0.0, 0.1822], ["N", 0.1667, 0.3333, 0.1822], ["N", 0.3333, 0.6667, 0.1822], ["N", 0.3333, 0.1667, 0.1822], ["N", 0.5, 0.5, 0.1822], ["N", 0.6667, 0.8333, 0.1822], ["N", 0.5, 0.0, 0.1822], ["N", 0.6667, 0.3333, 0.1822], ["N", 0.8333, 0.6667, 0.1822], ["N", 0.8333, 0.1667, 0.1822], ["Ga", 0.0, 0.5, 0.2246], ["Ga", 0.1667, 0.8333, 0.2246], ["Ga", 0.0, 0.0, 0.2246], ["Ga", 0.1667, 0.3333, 0.2246], ["Ga", 0.3333, 0.6667, 0.2246], ["Ga", 0.3333, 0.1667, 0.2246], ["Ga", 0.5, 0.5, 0.2246], ["Ga", 0.6667, 0.8333, 0.2246], ["Ga", 0.5, 0.0, 0.2246], ["Ga", 0.6667, 0.3333, 0.2246], ["Ga", 0.8333, 0.6667, 0.2246], ["Ga", 0.8333, 0.1667, 0.2246], ["N", 0.1667, 0.6667, 0.2384], ["N", 0.3333, 1.0, 0.2384], ["N", 0.1667, 0.1667, 0.2384], ["N", 0.3333, 0.5, 0.2384], ["N", 0.5, 0.8333, 0.2384], ["N", 0.5, 0.3333, 0.2384], ["N", 0.6667, 0.6667, 0.2384], ["N", 0.8333, 1.0, 0.2384], ["N", 0.6667, 0.1667, 0.2384], ["N", 0.8333, 0.5, 0.2384], ["N", 0.0, 0.8333, 0.2384], ["N", 1.0, 0.3333, 0.2384], ["H", 0.3333, 1.0, 0.2604], ["H", 0.1667, 0.1667, 0.2604], ["H", 0.3333, 0.5, 0.2604], ["H", 0.5, 0.8333, 0.2604], ["H", 0.6667, 0.6667, 0.2604], ["H", 0.6667, 0.1667, 0.2604], ["H", 0.8333, 0.5, 0.2604], ["H", 0.0, 0.8333, 0.2604], ["H", 1.0, 0.3333, 0.2604], ["Mg", 0.1795, 0.1577, 0.9348], ["Mg", 0.0038, 0.3379, 0.9355], ["O", 0.9544, 0.6661, 0.7444], ["O", 0.1754, 0.1742, 0.6893], ["O", 0.0208, 0.3619, 0.8005], ["O", 0.4867, 0.3264, 0.6926], ["O", 0.7165, 0.2284, 0.8042], ["O", 0.3106, 0.8335, 0.7419], ["O", 0.8276, 0.1529, 0.9591], ["O", 0.1027, 0.3804, 0.8592], ["Mg", 0.5998, 0.7833, 0.8146], ["Mg", 0.5041, 0.3206, 0.9359], ["O", 0.1887, 0.6331, 0.6984], ["Nb", 0.3318, 0.4842, 0.9336], ["O", 0.8021, 0.3369, 0.7475], ["O", 0.005, 0.3407, 0.6915], ["Nb", 0.6772, 0.1749, 0.9338], ["O", 0.5151, 0.5037, 0.9603], ["O", 0.3345, 0.1792, 0.646], ["O", 0.3437, 0.6501, 0.9598], ["O", 0.3232, 0.6585, 0.6468], ["Mg", 0.4822, 0.6488, 0.871], ["O", 0.3436, 0.8382, 0.9185], ["O", 0.6548, 0.8061, 0.8561], ["O", 0.7897, 0.803, 0.7453], ["O", 0.5058, 0.0067, 0.6454], ["O", 0.517, 0.154, 0.7439], ["Nb", 0.9526, 0.6514, 0.8295], ["O", 0.7049, 0.9485, 0.7893], ["O", 0.8019, 0.8224, 0.9131], ["O", 0.0233, 0.4939, 0.9596], ["Mg", 0.6614, 0.9979, 0.6681], ["O", 0.0043, 0.4876, 0.6458], ["O", 0.3232, 0.4881, 0.6908], ["O", 0.8993, 0.4412, 0.8542], ["O", 0.5155, 0.3489, 0.7974], ["O", 0.4419, 0.4778, 0.8535], ["Mg", 0.1218, 0.9853, 0.8419], ["O", 0.3478, 0.0089, 0.6919], ["O", 0.0052, 0.8242, 0.8167], ["Nb", 0.4452, 0.9685, 0.7206], ["Nb", 0.1439, 0.4909, 0.6713], ["O", 0.5107, 0.1429, 0.9142], ["O", 0.0445, 0.5996, 0.8998], ["O", 0.2071, 0.1897, 0.8364], ["O", 0.342, 0.4326, 0.7953], ["Nb", 0.8527, 0.9984, 0.9325], ["O", 0.415, 0.961, 0.8013], ["O", 0.3229, 0.6788, 0.871], ["Mg", 0.6904, 0.9905, 0.8681], ["O", 0.1603, 0.5244, 0.7546], ["O", 0.4863, 0.4897, 0.6467], ["O", 0.6688, 0.6698, 0.6912], ["Mg", 0.3338, 0.8372, 0.664], ["O", 0.677, 0.8365, 0.9593], ["O", 0.86, 0.5259, 0.8013], ["Nb", 0.6822, 0.6475, 0.9351], ["O", 0.2538, 0.9237, 0.852], ["Nb", 0.8122, 0.6609, 0.7256], ["Mg", 0.8269, 0.8087, 0.8678], ["Mg", 0.8373, 0.4962, 0.891], ["O", 0.8306, 0.1632, 0.6476], ["O", 0.6537, 0.2969, 0.9605], ["Mg", 0.5005, 0.169, 0.6644], ["O", 0.5119, 0.9687, 0.8573], ["O", 0.3465, 0.338, 0.9179], ["O", 0.2306, 0.0267, 0.9114], ["Mg", 0.6956, 0.3789, 0.7849], ["Nb", 0.8218, 0.83, 0.6715], ["O", 0.7754, 0.4897, 0.6994], ["Nb", 0.6628, 0.3161, 0.7232], ["Nb", 0.334, 0.3253, 0.6748], ["O", 0.9899, 0.0099, 0.96], ["O", 0.169, 0.3382, 0.6472], ["O", 0.8111, 0.6699, 0.9624], ["O", 0.9893, 0.9869, 0.6482], ["O", 0.3402, 0.154, 0.9603], ["Mg", 0.6633, 0.5033, 0.6656], ["Mg", 0.9855, 0.3383, 0.7569], ["O", 0.1346, 0.6542, 0.8337], ["Nb", 0.7705, 0.9653, 0.7516], ["Mg", 0.4926, 0.6609, 0.6681], ["Mg", 0.1732, 0.9994, 0.6689], ["O", 0.85, 0.1488, 0.849], ["O", 0.8183, 0.3112, 0.9128], ["Mg", 0.1617, 0.6552, 0.9366], ["O", 0.1842, 0.3342, 0.9601], ["O", 0.1808, 0.8523, 0.6465], ["Mg", 0.5899, 0.0605, 0.7813], ["O", 0.9417, 0.805, 0.6976], ["O", 0.4846, 0.8576, 0.6936], ["Nb", 0.3214, 0.9745, 0.9366], ["O", 0.4709, 0.6036, 0.7467], ["O", 0.6554, 0.8273, 0.6469], ["O", 0.6696, 0.3414, 0.6457], ["O", 0.1879, 0.483, 0.9133], ["Mg", 0.3156, 0.5896, 0.7268], ["O", 0.5095, 0.9983, 0.9603], ["O", 0.9242, 0.1357, 0.7513], ["O", 0.6597, 0.1944, 0.6935], ["Nb", 0.5126, 0.5122, 0.7749], ["Mg", 0.8264, 0.3274, 0.666], ["Nb", 0.8776, 0.3019, 0.8272], ["Mg", 0.0451, 0.179, 0.8606], ["Mg", 0.2309, 0.5277, 0.7958], ["O", 0.6512, 0.4756, 0.7483], ["Mg", 0.988, 0.1581, 0.6722], ["O", 0.4748, 0.2429, 0.8545], ["O", 0.816, 0.9797, 0.6919], ["O", 0.637, 0.6478, 0.7979], ["Nb", 0.3983, 0.3239, 0.8322], ["Nb", 0.3593, 0.8512, 0.8329], ["O", 0.848, 0.6446, 0.8628], ["Mg", 0.5034, 0.8243, 0.9377], ["O", 0.6784, 0.5029, 0.9148], ["O", 0.6884, 0.0073, 0.914], ["O", 0.9826, 0.9872, 0.8666], ["O", 0.3915, 0.7087, 0.8143], ["Mg", 0.4152, 0.0711, 0.874], ["O", 0.9953, 0.1571, 0.9152], ["O", 0.5031, 0.6454, 0.9157], ["O", 0.6217, 0.9941, 0.741], ["Mg", 0.1252, 0.6671, 0.7377], ["O", 0.8092, 0.6802, 0.6445], ["O", 0.181, 0.8311, 0.9612], ["Nb", 0.1351, 0.5534, 0.8704]]}, "structure_after_r2scan": {"lattice_angstrom": [[9.567, 5.524, 0.0], [-9.567, 5.524, 0.0], [0.0, 0.0, 46.264]], "sites_fractional": [["Ga", 0.0003, 0.5021, 0.6052], ["Ga", 0.1661, 0.8358, 0.6076], ["Ga", 0.9973, 0.9974, 0.6071], ["Ga", 0.1654, 0.3339, 0.6063], ["Ga", 0.3309, 0.6658, 0.6064], ["Ga", 0.3325, 0.168, 0.6054], ["Ga", 0.4969, 0.4988, 0.6064], ["Ga", 0.6626, 0.831, 0.6064], ["Ga", 0.5007, 0.0029, 0.6056], ["Ga", 0.6671, 0.3354, 0.6059], ["Ga", 0.8318, 0.6696, 0.6056], ["Ga", 0.8316, 0.1659, 0.6072], ["N", 0.1664, 0.6689, 0.5927], ["N", 0.3332, 0.0023, 0.5921], ["N", 0.1633, 0.1658, 0.5931], ["N", 0.3314, 0.4998, 0.5925], ["N", 0.4975, 0.8328, 0.5927], ["N", 0.4996, 0.3346, 0.5922], ["N", 0.662, 0.6653, 0.5921], ["N", 0.8313, 0.9985, 0.5932], ["N", 0.6684, 0.1694, 0.5921], ["N", 0.8342, 0.5032, 0.5926], ["N", 0.9999, 0.8345, 0.5925], ["N", 0.9988, 0.3329, 0.5927], ["Ga", 0.167, 0.6676, 0.5506], ["Ga", 0.3333, 0.0001, 0.5504], ["Ga", 0.1659, 0.1664, 0.5506], ["Ga", 0.3333, 0.5002, 0.5504], ["Ga", 0.4997, 0.8332, 0.5505], ["Ga", 0.5001, 0.3337, 0.5503], ["Ga", 0.6658, 0.6665, 0.5503], ["Ga", 0.8332, 0.9999, 0.5508], ["Ga", 0.6672, 0.1671, 0.5504], ["Ga", 0.8334, 0.5005, 0.5504], ["Ga", 0.0005, 0.8337, 0.5506], ["Ga", 0.9997, 0.3328, 0.5505], ["N", 0.0, 0.5, 0.5365], ["N", 0.1667, 0.8333, 0.5365], ["N", 0.0, 0.0, 0.5365], ["N", 0.1667, 0.3333, 0.5365], ["N", 0.3333, 0.6667, 0.5365], ["N", 0.3333, 0.1667, 0.5365], ["N", 0.5, 0.5, 0.5365], ["N", 0.6667, 0.8333, 0.5365], ["N", 0.5, 0.0, 0.5365], ["N", 0.6667, 0.3333, 0.5365], ["N", 0.8333, 0.6667, 0.5365], ["N", 0.8333, 0.1667, 0.5365], ["Ga", 0.0, 0.5, 0.4942], ["Ga", 0.1667, 0.8333, 0.4942], ["Ga", 0.0, 0.0, 0.4942], ["Ga", 0.1667, 0.3333, 0.4942], ["Ga", 0.3333, 0.6667, 0.4942], ["Ga", 0.3333, 0.1667, 0.4942], ["Ga", 0.5, 0.5, 0.4942], ["Ga", 0.6667, 0.8333, 0.4942], ["Ga", 0.5, 0.0, 0.4942], ["Ga", 0.6667, 0.3333, 0.4942], ["Ga", 0.8333, 0.6667, 0.4942], ["Ga", 0.8333, 0.1667, 0.4942], ["N", 0.1667, 0.6667, 0.4804], ["N", 0.3333, 1.0, 0.4804], ["N", 0.1667, 0.1667, 0.4804], ["N", 0.3333, 0.5, 0.4804], ["N", 0.5, 0.8333, 0.4804], ["N", 0.5, 0.3333, 0.4804], ["N", 0.6667, 0.6667, 0.4804], ["N", 0.8333, 1.0, 0.4804], ["N", 0.6667, 0.1667, 0.4804], ["N", 0.8333, 0.5, 0.4804], ["N", 0.0, 0.8333, 0.4804], ["N", 1.0, 0.3333, 0.4804], ["Ga", 0.1667, 0.6667, 0.4381], ["Ga", 0.3333, 1.0, 0.4381], ["Ga", 0.1667, 0.1667, 0.4381], ["Ga", 0.3333, 0.5, 0.4381], ["Ga", 0.5, 0.8333, 0.4381], ["Ga", 0.5, 0.3333, 0.4381], ["Ga", 0.6667, 0.6667, 0.4381], ["Ga", 0.8333, 1.0, 0.4381], ["Ga", 0.6667, 0.1667, 0.4381], ["Ga", 0.8333, 0.5, 0.4381], ["Ga", 0.0, 0.8333, 0.4381], ["Ga", 1.0, 0.3333, 0.4381], ["N", 0.0, 0.5, 0.4242], ["N", 0.1667, 0.8333, 0.4242], ["N", 0.0, 0.0, 0.4242], ["N", 0.1667, 0.3333, 0.4242], ["N", 0.3333, 0.6667, 0.4242], ["N", 0.3333, 0.1667, 0.4242], ["N", 0.5, 0.5, 0.4242], ["N", 0.6667, 0.8333, 0.4242], ["N", 0.5, 0.0, 0.4242], ["N", 0.6667, 0.3333, 0.4242], ["N", 0.8333, 0.6667, 0.4242], ["N", 0.8333, 0.1667, 0.4242], ["Ga", 0.0, 0.5, 0.3819], ["Ga", 0.1667, 0.8333, 0.3819], ["Ga", 0.0, 0.0, 0.3819], ["Ga", 0.1667, 0.3333, 0.3819], ["Ga", 0.3333, 0.6667, 0.3819], ["Ga", 0.3333, 0.1667, 0.3819], ["Ga", 0.5, 0.5, 0.3819], ["Ga", 0.6667, 0.8333, 0.3819], ["Ga", 0.5, 0.0, 0.3819], ["Ga", 0.6667, 0.3333, 0.3819], ["Ga", 0.8333, 0.6667, 0.3819], ["Ga", 0.8333, 0.1667, 0.3819], ["N", 0.1667, 0.6667, 0.3681], ["N", 0.3333, 1.0, 0.3681], ["N", 0.1667, 0.1667, 0.3681], ["N", 0.3333, 0.5, 0.3681], ["N", 0.5, 0.8333, 0.3681], ["N", 0.5, 0.3333, 0.3681], ["N", 0.6667, 0.6667, 0.3681], ["N", 0.8333, 1.0, 0.3681], ["N", 0.6667, 0.1667, 0.3681], ["N", 0.8333, 0.5, 0.3681], ["N", 0.0, 0.8333, 0.3681], ["N", 1.0, 0.3333, 0.3681], ["H", 0.3333, 1.0, 0.346], ["H", 0.1667, 0.1667, 0.346], ["H", 0.3333, 0.5, 0.346], ["H", 0.5, 0.8333, 0.346], ["H", 0.6667, 0.6667, 0.346], ["H", 0.6667, 0.1667, 0.346], ["H", 0.8333, 0.5, 0.346], ["H", 0.0, 0.8333, 0.346], ["H", 1.0, 0.3333, 0.346], ["Ga", 0.0026, 0.499, 0.9984], ["Ga", 0.1676, 0.8322, 0.0014], ["Ga", 0.9997, 0.9995, 0.0002], ["Ga", 0.1681, 0.333, 0.0002], ["Ga", 0.3334, 0.6645, 0.9998], ["Ga", 0.3354, 0.1661, 0.0002], ["Ga", 0.5024, 0.5016, 0.0012], ["Ga", 0.6677, 0.8332, 0.9999], ["Ga", 0.5021, 0.0003, 0.0007], ["Ga", 0.6677, 0.3317, 0.0004], ["Ga", 0.8336, 0.6667, 0.0015], ["Ga", 0.8337, 0.1651, 0.0006], ["N", 0.1679, 0.6657, 0.0141], ["N", 0.3353, 0.0, 0.0143], ["N", 0.1677, 0.1654, 0.0136], ["N", 0.3346, 0.499, 0.0142], ["N", 0.5007, 0.8323, 0.0136], ["N", 0.5018, 0.3339, 0.0138], ["N", 0.6672, 0.6679, 0.0147], ["N", 0.8334, 0.999, 0.014], ["N", 0.6686, 0.1663, 0.0144], ["N", 0.8348, 0.4994, 0.0132], ["N", 0.001, 0.834, 0.0138], ["N", 0.0005, 0.331, 0.0137], ["Ga", 0.1668, 0.6661, 0.056], ["Ga", 0.3338, 0.0002, 0.0563], ["Ga", 0.1669, 0.1667, 0.0559], ["Ga", 0.3333, 0.5, 0.0562], ["Ga", 0.5, 0.833, 0.0559], ["Ga", 0.5002, 0.3334, 0.0561], ["Ga", 0.6665, 0.6671, 0.0565], ["Ga", 0.8332, 0.9999, 0.0561], ["Ga", 0.667, 0.1665, 0.0563], ["Ga", 0.834, 0.4997, 0.0557], ["Ga", 0.0003, 0.8338, 0.0562], ["Ga", 0.0001, 0.3333, 0.0558], ["N", 0.0, 0.5, 0.07], ["N", 0.1667, 0.8333, 0.07], ["N", 0.0, 0.0, 0.07], ["N", 0.1667, 0.3333, 0.07], ["N", 0.3333, 0.6667, 0.07], ["N", 0.3333, 0.1667, 0.07], ["N", 0.5, 0.5, 0.07], ["N", 0.6667, 0.8333, 0.07], ["N", 0.5, 0.0, 0.07], ["N", 0.6667, 0.3333, 0.07], ["N", 0.8333, 0.6667, 0.07], ["N", 0.8333, 0.1667, 0.07], ["Ga", 0.0, 0.5, 0.1123], ["Ga", 0.1667, 0.8333, 0.1123], ["Ga", 0.0, 0.0, 0.1123], ["Ga", 0.1667, 0.3333, 0.1123], ["Ga", 0.3333, 0.6667, 0.1123], ["Ga", 0.3333, 0.1667, 0.1123], ["Ga", 0.5, 0.5, 0.1123], ["Ga", 0.6667, 0.8333, 0.1123], ["Ga", 0.5, 0.0, 0.1123], ["Ga", 0.6667, 0.3333, 0.1123], ["Ga", 0.8333, 0.6667, 0.1123], ["Ga", 0.8333, 0.1667, 0.1123], ["N", 0.1667, 0.6667, 0.1261], ["N", 0.3333, 1.0, 0.1261], ["N", 0.1667, 0.1667, 0.1261], ["N", 0.3333, 0.5, 0.1261], ["N", 0.5, 0.8333, 0.1261], ["N", 0.5, 0.3333, 0.1261], ["N", 0.6667, 0.6667, 0.1261], ["N", 0.8333, 1.0, 0.1261], ["N", 0.6667, 0.1667, 0.1261], ["N", 0.8333, 0.5, 0.1261], ["N", 0.0, 0.8333, 0.1261], ["N", 1.0, 0.3333, 0.1261], ["Ga", 0.1667, 0.6667, 0.1684], ["Ga", 0.3333, 1.0, 0.1684], ["Ga", 0.1667, 0.1667, 0.1684], ["Ga", 0.3333, 0.5, 0.1684], ["Ga", 0.5, 0.8333, 0.1684], ["Ga", 0.5, 0.3333, 0.1684], ["Ga", 0.6667, 0.6667, 0.1684], ["Ga", 0.8333, 1.0, 0.1684], ["Ga", 0.6667, 0.1667, 0.1684], ["Ga", 0.8333, 0.5, 0.1684], ["Ga", 0.0, 0.8333, 0.1684], ["Ga", 1.0, 0.3333, 0.1684], ["N", 0.0, 0.5, 0.1822], ["N", 0.1667, 0.8333, 0.1822], ["N", 0.0, 0.0, 0.1822], ["N", 0.1667, 0.3333, 0.1822], ["N", 0.3333, 0.6667, 0.1822], ["N", 0.3333, 0.1667, 0.1822], ["N", 0.5, 0.5, 0.1822], ["N", 0.6667, 0.8333, 0.1822], ["N", 0.5, 0.0, 0.1822], ["N", 0.6667, 0.3333, 0.1822], ["N", 0.8333, 0.6667, 0.1822], ["N", 0.8333, 0.1667, 0.1822], ["Ga", 0.0, 0.5, 0.2246], ["Ga", 0.1667, 0.8333, 0.2246], ["Ga", 0.0, 0.0, 0.2246], ["Ga", 0.1667, 0.3333, 0.2246], ["Ga", 0.3333, 0.6667, 0.2246], ["Ga", 0.3333, 0.1667, 0.2246], ["Ga", 0.5, 0.5, 0.2246], ["Ga", 0.6667, 0.8333, 0.2246], ["Ga", 0.5, 0.0, 0.2246], ["Ga", 0.6667, 0.3333, 0.2246], ["Ga", 0.8333, 0.6667, 0.2246], ["Ga", 0.8333, 0.1667, 0.2246], ["N", 0.1667, 0.6667, 0.2384], ["N", 0.3333, 1.0, 0.2384], ["N", 0.1667, 0.1667, 0.2384], ["N", 0.3333, 0.5, 0.2384], ["N", 0.5, 0.8333, 0.2384], ["N", 0.5, 0.3333, 0.2384], ["N", 0.6667, 0.6667, 0.2384], ["N", 0.8333, 1.0, 0.2384], ["N", 0.6667, 0.1667, 0.2384], ["N", 0.8333, 0.5, 0.2384], ["N", 0.0, 0.8333, 0.2384], ["N", 1.0, 0.3333, 0.2384], ["H", 0.3333, 1.0, 0.2604], ["H", 0.1667, 0.1667, 0.2604], ["H", 0.3333, 0.5, 0.2604], ["H", 0.5, 0.8333, 0.2604], ["H", 0.6667, 0.6667, 0.2604], ["H", 0.6667, 0.1667, 0.2604], ["H", 0.8333, 0.5, 0.2604], ["H", 0.0, 0.8333, 0.2604], ["H", 1.0, 0.3333, 0.2604], ["Mg", 0.177, 0.1631, 0.9345], ["Mg", 0.0005, 0.342, 0.9357], ["O", 0.951, 0.6646, 0.7449], ["O", 0.1744, 0.1734, 0.689], ["O", 0.0124, 0.3601, 0.8025], ["O", 0.487, 0.3267, 0.6927], ["O", 0.7046, 0.2282, 0.8039], ["O", 0.307, 0.8368, 0.7417], ["O", 0.8245, 0.1571, 0.9596], ["O", 0.105, 0.3876, 0.8605], ["Mg", 0.5904, 0.7848, 0.8153], ["Mg", 0.5025, 0.326, 0.9355], ["O", 0.1862, 0.6256, 0.6997], ["Nb", 0.3295, 0.4895, 0.9339], ["O", 0.7995, 0.34, 0.7478], ["O", 0.0041, 0.3382, 0.6906], ["Nb", 0.6738, 0.1791, 0.9339], ["O", 0.5122, 0.5095, 0.9605], ["O", 0.3351, 0.1807, 0.6458], ["O", 0.3414, 0.6559, 0.9599], ["O", 0.3216, 0.6581, 0.647], ["Mg", 0.4734, 0.6549, 0.8709], ["O", 0.3429, 0.8455, 0.9188], ["O", 0.6458, 0.8133, 0.8567], ["O", 0.7863, 0.8051, 0.7455], ["O", 0.5065, 0.0086, 0.645], ["O", 0.5145, 0.1559, 0.7436], ["Nb", 0.9478, 0.6526, 0.8304], ["O", 0.6977, 0.9513, 0.7907], ["O", 0.8003, 0.8289, 0.9131], ["O", 0.0217, 0.4972, 0.9601], ["Mg", 0.6612, 0.9985, 0.6679], ["O", 0.0058, 0.4891, 0.6456], ["O", 0.3214, 0.4846, 0.6909], ["O", 0.9017, 0.4515, 0.8567], ["O", 0.5133, 0.3544, 0.7982], ["O", 0.4344, 0.4847, 0.8532], ["Mg", 0.1098, 0.9881, 0.838], ["O", 0.3487, 0.0111, 0.6916], ["O", 0.9959, 0.8169, 0.814], ["Nb", 0.444, 0.9693, 0.7206], ["Nb", 0.1439, 0.4905, 0.671], ["O", 0.5086, 0.1499, 0.9145], ["O", 0.0414, 0.6077, 0.9015], ["O", 0.2006, 0.1946, 0.8334], ["O", 0.3375, 0.4373, 0.7951], ["Nb", 0.8491, 0.0038, 0.9331], ["O", 0.406, 0.9601, 0.8018], ["O", 0.3155, 0.6871, 0.8719], ["Mg", 0.6797, 0.9986, 0.868], ["O", 0.1538, 0.5225, 0.7564], ["O", 0.4854, 0.4895, 0.6468], ["O", 0.6679, 0.6698, 0.6914], ["Mg", 0.3362, 0.8409, 0.6637], ["O", 0.6731, 0.838, 0.9595], ["O", 0.8547, 0.508, 0.8046], ["Nb", 0.6799, 0.6549, 0.9353], ["O", 0.2386, 0.927, 0.8511], ["Nb", 0.8093, 0.6627, 0.7263], ["Mg", 0.8188, 0.8165, 0.8676], ["Mg", 0.8369, 0.5085, 0.8923], ["O", 0.8298, 0.1634, 0.6471], ["O", 0.6501, 0.3019, 0.9607], ["Mg", 0.5015, 0.1701, 0.6644], ["O", 0.4985, 0.9751, 0.8588], ["O", 0.344, 0.3436, 0.9181], ["O", 0.2326, 0.033, 0.9107], ["Mg", 0.6903, 0.3806, 0.7841], ["Nb", 0.8214, 0.8305, 0.6715], ["O", 0.774, 0.4915, 0.6998], ["Nb", 0.6612, 0.3175, 0.7229], ["Nb", 0.3336, 0.324, 0.6745], ["O", 0.9877, 0.0133, 0.9602], ["O", 0.1711, 0.3396, 0.6468], ["O", 0.8093, 0.6744, 0.9623], ["O", 0.9888, 0.9861, 0.6479], ["O", 0.337, 0.1577, 0.9603], ["Mg", 0.6637, 0.5048, 0.6659], ["Mg", 0.9782, 0.3375, 0.7589], ["O", 0.1297, 0.6592, 0.8347], ["Nb", 0.7666, 0.9664, 0.7535], ["Mg", 0.4924, 0.6617, 0.6692], ["Mg", 0.1734, 0.999, 0.6691], ["O", 0.8379, 0.1628, 0.8495], ["O", 0.8164, 0.3164, 0.9136], ["Mg", 0.1598, 0.6599, 0.9374], ["O", 0.182, 0.338, 0.9602], ["O", 0.1816, 0.853, 0.6463], ["Mg", 0.5802, 0.0596, 0.7816], ["O", 0.9391, 0.804, 0.6979], ["O", 0.4849, 0.8609, 0.6933], ["Nb", 0.3191, 0.9792, 0.937], ["O", 0.4677, 0.6002, 0.7459], ["O", 0.6539, 0.8265, 0.6469], ["O", 0.6704, 0.3429, 0.6457], ["O", 0.1844, 0.4889, 0.914], ["Mg", 0.3027, 0.5711, 0.7278], ["O", 0.5069, 0.0021, 0.9605], ["O", 0.9197, 0.1367, 0.7526], ["O", 0.6607, 0.1968, 0.6934], ["Nb", 0.5095, 0.5152, 0.7753], ["Mg", 0.8271, 0.3269, 0.6658], ["Nb", 0.8648, 0.3138, 0.827], ["Mg", 0.0366, 0.1861, 0.856], ["Mg", 0.2264, 0.531, 0.7976], ["O", 0.6496, 0.4786, 0.7488], ["Mg", 0.9869, 0.1572, 0.6719], ["O", 0.4634, 0.2474, 0.8558], ["O", 0.8169, 0.9819, 0.6908], ["O", 0.6325, 0.6535, 0.798], ["Nb", 0.3929, 0.3299, 0.8322], ["Nb", 0.3491, 0.8545, 0.8341], ["O", 0.8459, 0.6553, 0.8631], ["Mg", 0.5016, 0.8295, 0.9376], ["O", 0.6736, 0.5101, 0.9146], ["O", 0.6834, 0.0112, 0.9146], ["O", 0.9714, 0.9939, 0.8622], ["O", 0.3836, 0.7118, 0.8158], ["Mg", 0.3943, 0.073, 0.8749], ["O", 0.991, 0.1594, 0.9158], ["O", 0.4992, 0.6508, 0.9159], ["O", 0.6194, 0.9949, 0.7413], ["Mg", 0.1238, 0.667, 0.7384], ["O", 0.809, 0.6813, 0.6444], ["O", 0.1782, 0.8357, 0.9614], ["Nb", 0.1284, 0.5561, 0.8719]]}, "definitions": "The barrier for holes is the channel's valence edge less the insulator's, and that for electrons is the insulator's conduction edge less the channel's. By our own rule, the glass's valence edge passes over one filled level for every 20 anions, which in oxides usually puts it 0.2 to 0.7 eV under the highest, and with nitrogen can put it further. Its conduction edge passes over up to as many empty levels that are spread over fewer than ten atoms.", "run_times": ["r²SCAN and HSE06 on the channel's crystal (4 atoms): 11 s on 16 vCPUs (Intel Xeon).", "melt, quench and vibrations of the glass with PET-MAD, 6 runs (117 atoms): 2,154 to 2,867 s each on 4 vCPUs (AMD EPYC).", "r²SCAN relaxation of the glass in the DFT code, 6 runs (117 atoms): 114 to 798 s each on 16 vCPUs (AMD EPYC, Intel Xeon).", "levels of the glass in the DFT code, once with HSE06 and twice with dielectric-dependent PBE0, 6 runs (117 atoms): 265 to 1,353 s each on 16 vCPUs (AMD EPYC, Intel Xeon).", "melt and quench of the insulator on the channel with PET-MAD, 10 runs (294 atoms): 858 to 2,534 s each on 16 vCPUs (AMD EPYC, Intel Xeon).", "r²SCAN relaxation of the stack in the DFT code, 10 runs (384 atoms): 367 to 1,174 s each on 16 vCPUs (AMD EPYC, Intel Xeon)."]}